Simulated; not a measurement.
{"formula": "Y5Cu3", "space_group": "P4/mmm", "property": "surface energy and work function", "of": {"face": "(1 0 1)", "terminations": ["Cu, with Y at 0.97 Å beneath it as cut", "Cu, with Cu at 0.74 Å beneath it as cut"]}, "method": {"name": "r²SCAN on a slab", "program": "dft", "known_error": "In our r²SCAN tests, work functions were 0.2 eV too low on average and up to 0.7 (37 faces of 16 crystals), and five elements' mean surface energies within 21% of measurement; compounds' are untested."}, "notes": ["The surface stress is rough: in our test on one face of a metal, it went from 0.8 to 1.9 N/m with the mesh and the thickness.", "The cut isn't flat, but goes round some atoms.", "The cut breaks 21.1 Y–Cu (2.97 to 3.01 Å), 15.8 Y–Y (3.48 to 3.81 Å) and 5.3 Cu–Cu (3.48 Å) bonds per nm², for the two new faces together.", "The slab's two sides differ, so its energy and stress are their means, and any pair of numbers is in the order of the terminations.", "The slab is bare and stoichiometric. A learned potential (PET-OMat) chose its cut and starting positions, from which r²SCAN relaxed it, with its middle held. A reconstruction may have been missed, and no other thickness was tried."], "structure": {"cell": {"a": 3.475, "c": 16.015}, "sites": [["Y", "1a", 0, 0, 0], ["Y", "2g", 0, 0, 0.213], ["Y", "2h", 0.5, 0.5, 0.3948], ["Cu", "1b", 0, 0, 0.5], ["Cu", "2h", 0.5, 0.5, 0.1086]], "relaxed_in": "r²SCAN", "starting_structure": "a calculated one from the Alexandria database", "slab": {"atoms": 24, "thickness_A": 10.2, "surface_cell": {"a": 3.48, "b": 16.39, "gamma": 90.0}}}, "values": {"mean_surface_energy_J_per_m2": 1.33, "work_function_eV": [3.52, 3.77], "mean_tensile_surface_stress_averaged_over_directions_N_per_m": 0.5, "outer_atoms_move_out_from_slab_middle_A": [{"Cu": -0.34}, {"Cu": -0.3}]}, "ground_state": {"method": "r²SCAN", "program": "dft", "energy_above_hull_meV_per_atom": 39, "magnetic_order": "none"}, "notes_on_the_results": {"notes": ["Another cut of this face gives 1.33 J/m², as the mean of its two sides.", "Another cut of this face gives 1.3 J/m²."]}, "run_times": {"this_property": ["The learned potential PET-OMat, first guess at the structure, which DFT may not use (8 atoms): 12 s on 4 vCPUs (AMD EPYC).", "The learned potential PET-OMat, screening and relaxations of candidate slabs, 3 runs (at most 112 atoms): from 39 s (1 face) to 3.9 min (15 faces) on 16 vCPUs (AMD EPYC), summing to 5.2 min.", "r²SCAN relaxation in a fixed cell (8 atoms, 121 k-points, cell with vacuum, 3 steps): 31 s on 4 vCPUs (Intel Xeon).", "r²SCAN relaxation in a fixed cell, 6 runs (cell with vacuum): from 30 s (24 atoms, 33 k-points, 4 steps) to 4.2 min (48 atoms, 22 k-points, 7 steps) on 16 vCPUs, summing to 9.2 min.", "r²SCAN single point, 2 runs (8 atoms): 49 s (256 k-points, cell with vacuum) and 73 s (1,216 k-points) on 4 vCPUs (Intel Xeon).", "r²SCAN single point, 9 runs: from 9 s (8 atoms, 1,280 k-points) to 77 s (48 atoms, 32 k-points, cell with vacuum) on 16 vCPUs (AMD EPYC), summing to 6.2 min.", "Together these used 5.7 vCPU-hours.", "These runs were for 7 cuts of its faces together."]}}